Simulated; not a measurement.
{"formula": "BaIrSi2", "space_group": "C222_1", "property": "plasma frequency and Fermi velocity", "method": {"name": "r²SCAN", "program": "The DFT code and BoltzTraP2 26.3.1", "known_error": "In our tests on 28 metals, its plasma frequencies missed the measured ones by 13% in the median and were mostly too high, most of all in the magnets Fe and FeSn, at 1.7 and 2.6 times the measured."}, "notes": ["BoltzTraP2 interpolated the bands from 207 irreducible k-points. The sums over the Fermi surface are at 300 K, without spin–orbit coupling. The plasma frequency is Drude's, unscreened. All electrons are taken to have one mean free path λ, which isn't calculated. Correlations that make electrons heavier are left out."], "values": {"plasma_frequency_eV": 1.27, "rms_fermi_velocity_1e5_m_per_s": 1.8, "resistivity_times_mean_free_path_1e-16_ohm_m2": 57.4, "lowest_plasma_frequency_eV": 1.07, "highest_plasma_frequency_eV": 1.52, "resistivity_times_mean_free_path_along_best_axis_1e-16_ohm_m2": 42.2, "resistivity_times_mean_free_path_along_worst_axis_1e-16_ohm_m2": 79.6}, "structure": {"cell": {"a": 8.055, "b": 15.04, "c": 8.077}, "sites": [["Ba", "4a", 0.2403, 0, 0], ["Ba", "4b", 0, 0.6302, 0.25], ["Ba", "4b", 0, 0.8594, 0.25], ["Ir", "4a", 0.7631, 0, 0], ["Ir", "8c", 0.1236, 0.2802, 0.375], ["Si", "8c", 0.1029, 0.1161, 0.3591], ["Si", "8c", 0.1034, 0.3977, 0.1481], ["Si", "8c", 0.1651, 0.2291, 0.0871]], "relaxed_in": "r²SCAN", "starting_structure": "a calculated one from the Open Quantum Materials Database"}, "ground_state": {"method": "r²SCAN", "program": "dft", "energy_above_hull_meV_per_atom": 26, "magnetic_order": "none"}, "notes_on_the_results": {"notes": ["The plasma frequency is 1.52 eV along c, 1.18 along b and 1.07 along a, with a root mean square of 1.27. On their own k-mesh, these sums have 0.39 states per eV and atom at the Fermi level.", "The resistivity times λ is 42.2 × 10⁻¹⁶ Ω m² along c, 62.4 along b and 79.6 along a, with a harmonic mean of 57.4.", "The remaining notes are on the crystal's structure and ground state.", "The ground state's Fermi level lies about 0.3 eV below a gap of about 0.4 eV, with 2 holes between them for every 24 atoms."]}, "run_times": {"this_property": ["r²SCAN single point with band energies, 5 runs (24 atoms, 90 k-points): from 25 s (bands at 36 k-points) to 2.3 min (bands at 320 k-points) on 16 vCPUs (AMD EPYC), summing to 6.7 min.", "BoltzTraP2, band interpolation and Boltzmann transport, 3 runs (24 atoms, 5 bands): from 2 s (36 irreducible k-points) to 3 s (207 irreducible k-points) on 4 vCPUs (AMD EPYC), summing to 7 s.", "Together these used 1.8 vCPU-hours."]}}